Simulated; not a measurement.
{"series": "Guests put into the same voids of amorphous WSi₂, in which only the guest changes", "guest": "Si", "host": "amorphous WSi₂", "what": "One extra Si atom, put in turn into each cell's roomiest void and the roomiest that lies 4.5 Å or more from that, and the lowest way that was found out of the place in which it comes to rest. That can be the site of a host atom, which it has pushed away. These are single hops, often uphill or with neighbours moving too, and not a path across the film.", "method": "Plane-wave PAW DFT in our DFT code, in neutral cells at the host's own lattice, with a Gaussian smearing of 0.1 eV and no vibrational terms. r²SCAN relaxed the atoms to about 0.025 eV/Å, and ran climbing-image elastic bands to 0.06, at the one k-point (¼, ¼, ¼) and without the program's default test that a top has only one unstable direction. Its energies are single points with a search for lower electronic states, on a shifted 2×2×2 mesh, with a smooth cutoff centred on 510 eV, and are extrapolated to no smearing. PBEsol and RPBE have the same structures, scaled to the host's volume in that functional, with no relaxation or search of their own, so a very low barrier can come out negative. They start from r²SCAN's state, or for a foreign guest from V to Ni afresh, with a moment on it.", "search": "The learned potential PET-MAD-S 1.6 let the guest fall, up to six times, to any lower state that it found within 2 Å or behind a barrier under 0.3 eV. It then pulled it in up to 16 directions until it rested in a well 2 Å or more away, and relaxed up to six of those paths. r²SCAN ran up to four of the lowest. From r²SCAN's start, another learned potential then made bands to up to 32 points around the guest, and r²SCAN ran up to three of the lowest. Where r²SCAN met a lower start, both searches proposed again from there, for up to six rounds in all. r²SCAN's lowest band from the last start that moves the guest 1.8 Å or more is given, with any that ends in a well preferred.", "definitions": "The solution energy is the cell's with the guest, less the host's and that of an atom of the guest's element. Where the host relaxed to a lower state once the guest was taken out, that state is the reference (host_settled_by_eV). The barrier is the path's top over its start, and the top over the element is the sum of those two. Any settling of the glass along the path counts in its top and end. An element's reference is its crystal, relaxed in each functional: diamond-type Si. A rate is (kT/h) exp(−barrier/kT), with that prefactor assumed, for a guest that is already at the start. It ignores the hop back, and so is no rate of diffusion. Neighbours lie within 0.45 Å of the sum of the two covalent radii. Charges and volumes are Bader's, and are null where the program warned of unstable basins at or beside the guest, and for Be, whose charges proved erratic. Moments are Hirshfeld's, and in a host that is otherwise no magnet a small one on the cell alone may be an artefact. atoms_near lists those within 3.6 Å of the guest, by their x, y and z from it in Å. band is at the one k-point, and gives each image's distance of the guest from its start in Å, and its energy in eV. Of the other bands, an unfinished one was usually stopped as too high, so its top is no saddle, and one to no well ends under 0.05 eV below its top. band's_warnings are the program's own codes. estimated_change_at_a_relaxed_volume_eV comes from the pressures and the bulk modulus, and isn't included in any value.", "lab_check": "This missed its check. It rests on three loose measurements of Cu's activation energy, with a mark of 25% on average. The last probably includes the energy of solution, and our mean top over the element is 58% under it. We found no value that we could use for amorphous Ta–N, Ta–Si–N, Ti–Si–N, W–N or a carbide. In 32 scored cases in metallic glasses the same barrier was on average 53% off, and too low in all. So these single hops' barriers and rates shouldn't be taken for those of long-range diffusion. No solution energy was checked.", "known_errors": "Sites differ, so in nitrides and carbides a case's mean solution energy has a standard error of about 0.24 eV (34% of its typical size), and its mean barrier one of 0.23 eV (18%). In other hosts those are 0.16 eV (26%) and 0.18 eV (16%). A missed path leaves a barrier too high, and a missed site leaves a solution energy too high and usually its barrier too low. A settling of the glass that no run exposed counts as binding, and leaves a solution energy too low. The later rounds of the search lowered the first round's top by over 0.1 eV in 161 of 791 voids. In 5% of hops the motion across the top is chiefly the host's, so the barrier of the guest's own step may differ. In 15 cases, a search twice as hard from another seed moved 90 solution energies by a mean of 0.24 eV (31% of their mean size): 22 down and 14 up by over 0.1 eV, and at worst by 2.0. It moved 88 barriers by a mean of 0.29 eV (22% of their mean size): 22 down and 24 up by over 0.1 eV, and at worst by 2.5. It moved those 15 cases' mean barriers by a mean of 0.16 eV (12% of their mean size). Going from the one k-point to the mesh moved 1309 barriers of voids and vacancies by a mean of 0.05 eV (5% of their mean size), and a 3×3×3 mesh then moved 16 voids' barriers by a mean of 0.02 eV (1% of their mean size). VASP's r²SCAN, on the same structures, differed from 23 barriers by a mean of 0.005 eV (0.5% of their mean size). The test of a top's order left 13 voids' barriers unchanged, 12 of them in metallic glasses. Three more, in trial cells of nitrides, gave no comparison, as the repeat found a lower start. No larger cell was tried.", "the_host": {"cells": "3 periodic cells with no surface, chosen from four or five for a low energy and no strong Bragg peak, though so small a cell can be partly ordered or demixed. Learned potentials quenched them from the melt (NEP89, under 1 GPa, at about 2 and 10 K/ps). The learned PET-MAD-S 1.6 annealed each briefly and kept whichever of 580 or more local disturbances, swaps of unlike atoms among them, lowered it, and r²SCAN relaxed it to about zero stress. Such a glass can still settle further, and a deposited film can be more porous, less pure or crystalline.", "atoms_in_a_cell": {"Si": 72, "W": 36}, "in_r²SCAN_without_spin": {"density_g_cm3": 9.02, "one_cell's_rough_bulk_modulus_GPa": 180, "states_at_the_Fermi_level_per_eV_and_atom": 0.32, "mean_Bader_charges_e": {"Si": -0.1, "W": 0.2}}}, "over_the_voids": {"solution_energy_eV": {"count": 6, "mean": {"r²SCAN": 0.53, "PBEsol": 0.08, "RPBE": 0.4}, "r²SCAN's_range": [0.04, 0.9], "r²SCAN's_standard_error": 0.13, "methods'_agreement_beyond_0.05_eV": {"on_each_member's_sign": {"agree": 4, "disagree": 1, "too_close_to_tell": 1}, "on_each_pair's_order": {"agree": 12, "disagree": 1, "too_close_to_tell": 2}}}, "barrier_eV": {"count": 6, "mean": {"r²SCAN": 0.79, "PBEsol": 0.81, "RPBE": 0.7}, "r²SCAN's_range": [0.37, 1.28], "r²SCAN's_standard_error": 0.14, "methods'_agreement_beyond_0.05_eV": {"on_each_member's_sign": {"agree": 6, "disagree": 0}, "on_each_pair's_order": {"agree": 11, "disagree": 2, "too_close_to_tell": 2}}}, "top_over_the_element_eV": {"count": 6, "mean": {"r²SCAN": 1.32, "PBEsol": 0.89, "RPBE": 1.1}, "r²SCAN's_range": [1.14, 1.61], "r²SCAN's_standard_error": 0.07, "methods'_agreement_beyond_0.05_eV": {"on_each_member's_sign": {"agree": 6, "disagree": 0}, "on_each_pair's_order": {"agree": 11, "disagree": 3, "too_close_to_tell": 1}}}}, "voids": [{"cell": 1, "solution_energy_eV": {"r²SCAN": 0.9, "PBEsol": 0.45, "RPBE": 0.75}, "barrier_eV": {"r²SCAN": 0.37, "PBEsol": 0.89, "RPBE": 0.65}, "top_over_the_element_eV": {"r²SCAN": 1.26, "PBEsol": 1.34, "RPBE": 1.4}, "end_over_start_eV": {"r²SCAN": -0.15, "PBEsol": 0.44, "RPBE": 0.12}, "log10_of_the_hop's_rate_per_s": {"100 °C": {"r²SCAN": 7.9, "PBEsol": 0.8, "RPBE": 4.1, "spread": 7.1}, "400 °C": {"r²SCAN": 10.4, "PBEsol": 6.5, "RPBE": 8.3, "spread": 3.9}}, "in_r²SCAN": {"start's_distance_from_the_void_Å": 0.9, "at_the_start": {"neighbours": {"Si": {"count": 4, "shortest_Å": 2.34, "mean_Å": 2.41}, "W": {"count": 3, "shortest_Å": 2.56, "mean_Å": 2.65}}, "charge_e": -0.04, "volume_Å³": 13.7, "moment_μB": 0.0, "atoms_near": "Si 0.87 0.08 -2.17; Si 0.42 2.31 0.19; Si -2.32 -0.11 -0.71; Si 0.88 -1.45 1.85; W 1.59 0.87 1.81; W 2.31 -1.21 -0.34; W -1.09 1.85 -1.73; Si 0.16 -2.81 -0.12; Si -0.81 1.47 2.65; Si -2.54 -1.58 1.19; Si -2.00 2.54 0.60; Si 2.75 1.99 -0.47; Si -0.56 -1.62 -2.97"}, "host_atoms_displaced_over_1_Å_at_the_start": {}, "rise_in_the_cell's_pressure_on_insertion_GPa": 0.82, "estimated_change_at_a_relaxed_volume_eV": {"solution_energy": -0.02, "barrier": -0.07}, "at_the_top": {"neighbours": {"Si": {"count": 4, "shortest_Å": 2.15, "mean_Å": 2.36}, "W": {"count": 3, "shortest_Å": 2.41, "mean_Å": 2.64}}, "charge_e": null, "moment_μB": 0.0, "atoms_near": "Si 1.58 1.09 -0.97; Si -2.09 0.91 0.72; W -1.74 -1.67 -0.03; Si 0.13 -0.65 -2.33; Si 0.69 -2.08 1.19; W -0.55 2.55 -0.55; W 2.68 -0.46 0.86; Si 2.02 -2.23 -0.95; W -1.88 0.70 -2.61; Si 0.94 2.84 1.37; Si -2.10 -0.79 2.45; Si 1.36 -0.56 3.04"}, "moving_most_across_the_top": "the guest", "at_the_end": {"neighbours": {"Si": {"count": 3, "shortest_Å": 2.27, "mean_Å": 2.31}, "W": {"count": 3, "shortest_Å": 2.43, "mean_Å": 2.48}}, "charge_e": -0.07, "volume_Å³": 13.8, "moment_μB": 0.0}, "jump_Å": 2.39, "neighbours_left_behind": 4, "other_atoms_that_moved_over_1_Å": ["Si 1.2", "Si 1.1"], "band": [[0.0, 0.0], [0.2, 0.16], [0.8, 0.41], [1.1, 0.42], [1.2, 0.37], [1.5, 0.43], [2.0, 0.09], [2.4, -0.18]], "other_bands'_tops_eV": ["0.43", "0.54", "0.64", "0.59 (unfinished)", "0.59 (unfinished)"], "moved_with_spin": false, "rise_in_the_cell's_pressure_from_start_to_top_GPa": 0.96}}, {"cell": 1, "solution_energy_eV": {"r²SCAN": 0.52, "PBEsol": 0.06, "RPBE": 0.32}, "barrier_eV": {"r²SCAN": 1.09, "PBEsol": 1.1, "RPBE": 1.02}, "top_over_the_element_eV": {"r²SCAN": 1.61, "PBEsol": 1.16, "RPBE": 1.35}, "end_over_start_eV": {"r²SCAN": 0.95, "PBEsol": 0.98, "RPBE": 0.86}, "log10_of_the_hop's_rate_per_s": {"100 °C": {"r²SCAN": -1.8, "PBEsol": -2.0, "RPBE": -0.9, "spread": 1.1}, "400 °C": {"r²SCAN": 5.0, "PBEsol": 4.9, "RPBE": 5.5, "spread": 0.6}}, "host_settled_by_eV": {"r²SCAN": 0.27}, "in_r²SCAN": {"start's_distance_from_the_void_Å": 2.0, "at_the_start": {"neighbours": {"Si": {"count": 5, "shortest_Å": 2.39, "mean_Å": 2.43}, "W": {"count": 3, "shortest_Å": 2.73, "mean_Å": 2.85}}, "charge_e": -0.07, "volume_Å³": 14.1, "moment_μB": 0.0, "atoms_near": "Si 0.16 1.68 -1.69; Si -1.59 1.56 0.91; Si -0.60 -2.31 0.33; Si -0.06 -0.95 -2.25; Si 1.93 -0.44 1.52; W 1.69 -2.04 -0.65; W -2.77 -0.55 0.26; Si 2.77 0.16 -0.83; Si -1.47 -0.59 2.50; W 0.41 1.25 2.67; Si 0.44 3.23 0.97"}, "host_atoms_displaced_over_1_Å_at_the_start": {"Si": 1}, "rise_in_the_cell's_pressure_on_insertion_GPa": 0.98, "estimated_change_at_a_relaxed_volume_eV": {"solution_energy": -0.06, "barrier": -0.07}, "at_the_top": {"neighbours": {"Si": {"count": 4, "shortest_Å": 2.34, "mean_Å": 2.46}, "W": {"count": 1, "shortest_Å": 2.52, "mean_Å": 2.52}}, "charge_e": -0.06, "volume_Å³": 15.1, "moment_μB": 0.0, "atoms_near": "Si 1.15 2.03 -0.06; Si 1.12 -1.49 -1.52; W -1.85 -0.30 1.68; Si -1.59 -1.64 -1.10; Si 0.36 -1.91 1.66; Si -1.03 2.24 -1.38; Si -0.42 1.69 2.33; W -2.99 0.58 -1.18; W 1.10 0.80 -2.97; Si -2.47 2.06 0.75; W 2.66 -2.03 0.72; W 0.09 -3.48 -0.39; Si -1.84 -2.85 1.02; Si -1.47 0.49 -3.20; Si 3.49 0.31 0.62"}, "moving_most_across_the_top": "the guest", "at_the_end": {"neighbours": {"Si": {"count": 4, "shortest_Å": 2.32, "mean_Å": 2.42}, "W": {"count": 2, "shortest_Å": 2.46, "mean_Å": 2.53}}, "charge_e": -0.1, "volume_Å³": 13.8, "moment_μB": 0.0}, "jump_Å": 2.05, "neighbours_left_behind": 5, "other_atoms_that_moved_over_1_Å": ["Si 1.3"], "band": [[0.0, 0.0], [0.2, 0.1], [0.4, 0.09], [0.8, 0.2], [1.0, 0.29], [1.3, 0.6], [1.7, 1.04], [2.1, 0.78], [2.0, 0.87]], "band's_warnings": ["neb_end_point"], "other_bands'_tops_eV": ["1.57", "1.71", "1.47 (unfinished)", "1.84 (unfinished)", "1.90 (unfinished)", "1.96 (unfinished)"], "moved_with_spin": false, "rise_in_the_cell's_pressure_from_start_to_top_GPa": 0.67}}, {"cell": 2, "solution_energy_eV": {"r²SCAN": 0.66, "PBEsol": 0.11, "RPBE": 0.55}, "barrier_eV": {"r²SCAN": 0.47, "PBEsol": 0.27, "RPBE": 0.28}, "top_over_the_element_eV": {"r²SCAN": 1.14, "PBEsol": 0.38, "RPBE": 0.83}, "end_over_start_eV": {"r²SCAN": -0.06, "PBEsol": -0.06, "RPBE": -0.06}, "log10_of_the_hop's_rate_per_s": {"100 °C": {"r²SCAN": 6.5, "PBEsol": 9.2, "RPBE": 9.2, "spread": 2.7}, "400 °C": {"r²SCAN": 9.6, "PBEsol": 11.1, "RPBE": 11.1, "spread": 1.5}}, "host_settled_by_eV": {"r²SCAN": 0.27}, "in_r²SCAN": {"start's_distance_from_the_void_Å": 1.5, "at_the_start": {"neighbours": {"Si": {"count": 3, "shortest_Å": 2.36, "mean_Å": 2.39}, "W": {"count": 4, "shortest_Å": 2.55, "mean_Å": 2.68}}, "charge_e": -0.09, "volume_Å³": 14.9, "moment_μB": 0.0, "atoms_near": "Si -1.82 1.17 -0.96; Si 0.05 1.75 1.59; Si -1.04 -2.07 0.77; W 0.07 -0.06 -2.55; W 0.23 -0.55 2.56; W 0.30 2.53 -0.74; Si -1.10 -2.08 -1.60; W -2.50 -0.10 1.40; Si 2.37 1.08 -1.41; Si 2.43 0.76 1.94; Si 2.15 -1.39 -2.30; Si 1.17 -2.78 1.70; Si -3.23 -1.36 -0.66"}, "host_atoms_displaced_over_1_Å_at_the_start": {"Si": 2}, "rise_in_the_cell's_pressure_on_insertion_GPa": 0.38, "estimated_change_at_a_relaxed_volume_eV": {"solution_energy": -0.02, "barrier": 0.0}, "at_the_top": {"neighbours": {"Si": {"count": 3, "shortest_Å": 2.47, "mean_Å": 2.56}, "W": {"count": 4, "shortest_Å": 2.81, "mean_Å": 2.92}}, "charge_e": -0.01, "volume_Å³": 15.5, "moment_μB": 0.0, "atoms_near": "Si 1.02 1.69 -1.48; Si 0.87 1.33 2.00; Si 0.74 -0.99 -2.34; W 2.68 0.75 0.40; W -1.30 0.36 -2.49; Si -1.90 1.75 1.24; W -1.13 -0.15 2.62; Si -2.42 -1.44 0.80; Si -0.27 -2.35 1.75; Si 2.33 -1.79 0.42; Si 0.75 -2.94 -0.94; W -1.07 2.90 -0.74; Si -2.49 -1.64 -1.55; W 1.70 -1.23 2.78; Si -3.10 1.42 -0.87"}, "moving_most_across_the_top": "the guest", "at_the_end": {"neighbours": {"Si": {"count": 3, "shortest_Å": 2.44, "mean_Å": 2.5}, "W": {"count": 3, "shortest_Å": 2.58, "mean_Å": 2.61}}, "charge_e": -0.06, "volume_Å³": 14.9, "moment_μB": 0.0}, "jump_Å": 2.24, "neighbours_left_behind": 6, "other_atoms_that_moved_over_1_Å": [], "band": [[0.0, 0.0], [0.3, 0.1], [0.9, 0.24], [1.5, 0.47], [1.9, 0.32], [2.2, 0.13], [2.2, -0.04]], "other_bands'_tops_eV": ["0.47", "0.65", "0.94 (unfinished)", "1.82 (unfinished)", "1.97 (unfinished)", "1.15 (unfinished)"], "moved_with_spin": false, "rise_in_the_cell's_pressure_from_start_to_top_GPa": -0.02}}, {"cell": 2, "took_the_site_of_a_host_atom": "Si", "solution_energy_eV": {"r²SCAN": 0.33, "PBEsol": -0.32, "RPBE": 0.07}, "barrier_eV": {"r²SCAN": 0.85, "PBEsol": 0.88, "RPBE": 0.83}, "top_over_the_element_eV": {"r²SCAN": 1.19, "PBEsol": 0.57, "RPBE": 0.91}, "end_over_start_eV": {"r²SCAN": 0.64, "PBEsol": 0.8, "RPBE": 0.69}, "log10_of_the_hop's_rate_per_s": {"100 °C": {"r²SCAN": 1.3, "PBEsol": 1.0, "RPBE": 1.7, "spread": 0.7}, "400 °C": {"r²SCAN": 6.7, "PBEsol": 6.5, "RPBE": 6.9, "spread": 0.4}}, "host_settled_by_eV": {"r²SCAN": 0.18}, "in_r²SCAN": {"start's_distance_from_the_void_Å": 1.8, "at_the_start": {"neighbours": {"Si": {"count": 4, "shortest_Å": 2.4, "mean_Å": 2.5}, "W": {"count": 1, "shortest_Å": 2.52, "mean_Å": 2.52}}, "charge_e": -0.06, "volume_Å³": 15.3, "moment_μB": 0.0, "atoms_near": "Si -2.34 0.36 0.40; Si 1.25 -2.10 0.05; Si 1.23 1.77 -1.26; W 1.52 1.58 1.25; Si -1.26 0.62 -2.26; Si -0.85 2.26 1.35; Si -1.28 -2.43 0.48; Si 0.35 -0.15 2.94; Si 3.08 0.37 -0.49; Si 2.48 -0.64 1.82; W -2.59 -1.44 -1.44; Si -0.43 -2.69 -1.95; Si -1.93 -1.10 2.55"}, "host_atoms_displaced_over_1_Å_at_the_start": {"Si": 3}, "rise_in_the_cell's_pressure_on_insertion_GPa": 0.29, "estimated_change_at_a_relaxed_volume_eV": {"solution_energy": -0.02, "barrier": -0.01}, "at_the_top": {"neighbours": {"Si": {"count": 4, "shortest_Å": 2.26, "mean_Å": 2.44}, "W": {"count": 1, "shortest_Å": 2.46, "mean_Å": 2.46}}, "charge_e": -0.15, "volume_Å³": 16.4, "moment_μB": 0.0, "atoms_near": "Si -2.10 -0.71 0.45; Si -0.81 -0.24 -2.23; W 1.93 0.94 1.19; Si 1.86 1.07 -1.34; Si -1.91 1.70 -0.39; Si -0.23 1.46 2.37; Si 0.71 -1.03 2.92; Si -0.69 -3.28 0.44; W -2.13 -2.36 -1.45; Si -0.28 3.01 -1.80; Si -1.48 -2.02 2.50; Si 1.72 -3.12 0.12; Si 2.77 -1.50 1.72; Si 3.52 -0.53 -0.51"}, "moving_most_across_the_top": "the guest", "at_the_end": {"neighbours": {"Si": {"count": 5, "shortest_Å": 2.3, "mean_Å": 2.46}, "W": {"count": 2, "shortest_Å": 2.47, "mean_Å": 2.6}}, "charge_e": -0.29, "volume_Å³": 15.9, "moment_μB": 0.0}, "jump_Å": 1.88, "neighbours_left_behind": 1, "other_atoms_that_moved_over_1_Å": ["Si 1.2"], "band": [[0.0, 0.0], [0.1, 0.07], [0.1, 0.22], [0.1, 0.23], [0.1, 0.19], [0.3, 0.33], [0.6, 0.67], [1.1, 0.85], [1.4, 0.78], [1.7, 0.68], [1.9, 0.64]], "other_bands'_tops_eV": ["0.85", "0.85", "1.22 (unfinished)", "1.45 (unfinished)", "1.46 (unfinished)", "1.68 (unfinished)"], "moved_with_spin": false, "rise_in_the_cell's_pressure_from_start_to_top_GPa": 0.14}}, {"cell": 3, "took_the_site_of_a_host_atom": "Si", "solution_energy_eV": {"r²SCAN": 0.74, "PBEsol": 0.46, "RPBE": 0.68}, "barrier_eV": {"r²SCAN": 0.68, "PBEsol": 0.61, "RPBE": 0.45}, "top_over_the_element_eV": {"r²SCAN": 1.43, "PBEsol": 1.06, "RPBE": 1.14}, "end_over_start_eV": {"r²SCAN": 0.51, "PBEsol": 0.57, "RPBE": 0.34}, "log10_of_the_hop's_rate_per_s": {"100 °C": {"r²SCAN": 3.6, "PBEsol": 4.7, "RPBE": 6.8, "spread": 3.2}, "400 °C": {"r²SCAN": 8.0, "PBEsol": 8.6, "RPBE": 9.8, "spread": 1.8}}, "in_r²SCAN": {"start's_distance_from_the_void_Å": 2.1, "at_the_start": {"neighbours": {"Si": {"count": 3, "shortest_Å": 2.31, "mean_Å": 2.4}, "W": {"count": 3, "shortest_Å": 2.49, "mean_Å": 2.59}}, "charge_e": 0.01, "volume_Å³": 13.8, "moment_μB": 0.0, "atoms_near": "Si 0.71 -2.12 0.59; Si -0.30 -0.06 -2.32; W -1.61 1.61 1.01; Si 1.11 2.29 0.12; W 2.36 0.18 1.01; W -2.02 -1.35 1.16; Si -2.64 0.24 -0.78; Si 0.46 1.21 2.47; Si 2.94 0.80 -1.40; W -1.73 2.17 -2.13; Si 0.01 -1.67 3.15"}, "host_atoms_displaced_over_1_Å_at_the_start": {"Si": 2}, "rise_in_the_cell's_pressure_on_insertion_GPa": 1.46, "estimated_change_at_a_relaxed_volume_eV": {"solution_energy": -0.06, "barrier": -0.08}, "at_the_top": {"neighbours": {"Si": {"count": 3, "shortest_Å": 2.21, "mean_Å": 2.38}, "W": {"count": 2, "shortest_Å": 2.41, "mean_Å": 2.43}}, "charge_e": null, "moment_μB": 0.0, "atoms_near": "Si 1.89 0.94 0.65; W -1.76 0.20 1.63; Si -0.20 -1.57 -1.85; W -1.71 0.74 -1.60; Si 0.49 -2.41 0.54; Si 0.70 1.52 -2.15; Si -2.58 -1.24 -0.20; Si 0.50 -0.24 2.89; Si -0.21 2.08 2.24; Si -2.13 2.40 0.24; W 2.54 -1.30 1.59; Si 3.09 -0.63 -0.88"}, "moving_most_across_the_top": "Si, 2.5 Å from the guest", "at_the_end": {"neighbours": {"Si": {"count": 4, "shortest_Å": 2.2, "mean_Å": 2.4}, "W": {"count": 2, "shortest_Å": 2.39, "mean_Å": 2.41}}, "charge_e": null, "moment_μB": 0.0}, "jump_Å": 2.67, "neighbours_left_behind": 4, "other_atoms_that_moved_over_1_Å": ["Si 2.1", "Si 1.1"], "band": [[0.0, 0.0], [0.3, 0.14], [0.7, 0.33], [1.3, 0.53], [1.5, 0.67], [1.7, 0.48], [2.0, 0.47], [2.7, 0.46]], "band's_warnings": ["neb_end_point"], "other_bands'_tops_eV": ["1.58", "1.06 (unfinished)", "1.07 (unfinished)", "1.24 (unfinished)", "1.60 (unfinished)", "1.93 (unfinished)"], "proposed_paths_that_gave_no_band": 1, "moved_with_spin": false, "rise_in_the_cell's_pressure_from_start_to_top_GPa": 0.82}}, {"cell": 3, "solution_energy_eV": {"r²SCAN": 0.04, "PBEsol": -0.26, "RPBE": 0.02}, "barrier_eV": {"r²SCAN": 1.28, "PBEsol": 1.08, "RPBE": 0.98}, "top_over_the_element_eV": {"r²SCAN": 1.32, "PBEsol": 0.81, "RPBE": 1.0}, "end_over_start_eV": {"r²SCAN": 0.5, "PBEsol": 0.32, "RPBE": 0.33}, "log10_of_the_hop's_rate_per_s": {"100 °C": {"r²SCAN": -4.4, "PBEsol": -1.7, "RPBE": -0.4, "spread": 4.0}, "400 °C": {"r²SCAN": 3.6, "PBEsol": 5.1, "RPBE": 5.8, "spread": 2.2}}, "in_r²SCAN": {"start's_distance_from_the_void_Å": 0.8, "at_the_start": {"neighbours": {"Si": {"count": 2, "shortest_Å": 2.47, "mean_Å": 2.47}, "W": {"count": 4, "shortest_Å": 2.48, "mean_Å": 2.66}}, "charge_e": -0.08, "volume_Å³": 14.4, "moment_μB": 0.0, "atoms_near": "Si 0.52 0.51 2.36; Si 1.54 0.18 -1.92; W -0.36 1.90 -1.55; W 0.39 -2.22 -1.17; W -0.44 -1.83 1.79; Si -1.05 -0.49 -2.47; Si -2.53 -1.15 0.49; Si -2.70 1.04 -0.66; W 1.20 2.56 1.05; Si -1.32 2.75 0.73; Si 1.90 -2.34 1.00; Si 3.03 1.27 0.01; Si -2.08 -0.15 2.60"}, "host_atoms_displaced_over_1_Å_at_the_start": {"Si": 1}, "rise_in_the_cell's_pressure_on_insertion_GPa": 1.38, "estimated_change_at_a_relaxed_volume_eV": {"solution_energy": -0.05, "barrier": -0.02}, "at_the_top": {"neighbours": {"Si": {"count": 4, "shortest_Å": 2.34, "mean_Å": 2.46}, "W": {"count": 3, "shortest_Å": 2.52, "mean_Å": 2.65}}, "charge_e": -0.23, "volume_Å³": 14.6, "moment_μB": 0.0, "atoms_near": "Si 1.33 1.87 -0.44; Si 0.40 -2.13 0.95; Si -1.09 1.42 1.73; W -1.08 -1.43 -1.78; W -1.90 -1.02 1.30; Si -0.04 0.97 -2.48; W 0.57 -0.36 2.83; Si 1.40 -1.41 -2.18; Si 1.37 1.90 1.92; Si -3.04 -0.09 -0.70; W 2.60 0.65 -2.09; W -0.27 3.51 0.52; Si 3.50 -0.71 -0.16"}, "moving_most_across_the_top": "the guest", "at_the_end": {"neighbours": {"Si": {"count": 2, "shortest_Å": 2.46, "mean_Å": 2.55}, "W": {"count": 3, "shortest_Å": 2.6, "mean_Å": 2.66}}, "charge_e": -0.06, "volume_Å³": 15.9, "moment_μB": 0.0}, "jump_Å": 2.82, "neighbours_left_behind": 4, "other_atoms_that_moved_over_1_Å": ["Si 2.3", "Si 1.4", "Si 1.2"], "band": [[0.0, 0.0], [0.2, 0.21], [0.7, 0.5], [1.3, 1.12], [1.8, 1.18], [2.0, 1.14], [2.0, 0.76], [2.5, 0.89], [2.8, 0.53], [2.8, 0.6]], "band's_warnings": ["neb_end_point"], "other_bands'_tops_eV": ["1.21", "1.76 (unfinished)", "2.33 (unfinished)", "2.97 (unfinished)", "1.65 (unfinished)"], "moved_with_spin": false, "rise_in_the_cell's_pressure_from_start_to_top_GPa": 0.28}}], "run_times": ["a search for paths on the learned potential PET-MAD-S 1.6 (109 atoms): 2,065 s on 16 vCPUs (AMD EPYC).", "r²SCAN relaxations and elastic bands in our DFT code, for a guest in a void, 13 runs (109 atoms): 408 to 2,996 s each on 16 vCPUs (AMD EPYC, Intel Xeon, Intel Xeon 6975P-C).", "searches for saddles and their ends with a learned potential, and not DFT, 9 runs (109 atoms): 44 to 128 s each on one shared H100.", "searches for lower electronic states, and single points in r²SCAN, PBEsol and RPBE, in our DFT code, 6 runs (108 to 109 atoms): 27 to 68 s each on one H100.", "a search for paths on the learned potential PET-MAD-S 1.6, 4 runs (109 atoms): 1,350 to 1,653 s each on 4 vCPUs (Intel Xeon).", "searches for lower electronic states, and single points in r²SCAN, PBEsol and RPBE, in our DFT code, 4 runs (108 to 109 atoms): 889 to 2,005 s each on 16 vCPUs (AMD EPYC, AMD EPYC 9755, Intel Xeon).", "r²SCAN relaxations and elastic bands in our DFT code, for a guest in a void, 6 runs (109 atoms): 34 to 67 s each on one H100.", "r²SCAN relaxation of an element's crystal in our DFT code (2 atoms): 6 s on 8 vCPUs (AMD EPYC).", "PBEsol relaxation of an element's crystal in our DFT code (2 atoms): 5 s on 8 vCPUs (AMD EPYC).", "RPBE relaxation of an element's crystal in our DFT code (2 atoms): 6 s on 8 vCPUs (AMD EPYC).", "searches for lower electronic states, and single points in r²SCAN, PBEsol and RPBE, in our DFT code, 2 runs (108 atoms): 21 to 27 s each on one H200."]}